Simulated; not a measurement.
{"formula": "Ra2NiPaO6", "space_group": "Fm-3m", "property": "relaxed structure and formation energy", "method": {"name": "r²SCAN+U (U = 2.4 eV on Ni)", "program": "dft", "known_error": "On oxides and halides with a U in our tests, it missed measured formation enthalpies by 0.03 eV per atom and volumes by 1% on average."}, "notes": ["DFT took every step of the relaxation. No distortion of lower symmetry was looked for, except any that an order of spins or orbitals brings, so the crystal may be unstable against one.", "The values with spin–orbit coupling rest on a further run, with no atom moved and the spins started along c. All the others leave it out. With Pa to Cm we haven't tested the coupling's effect on the formation energy against measurement, and it can differ much between functionals and between programs.", "The hull is built from a list of measured and predicted phases of these elements, in the same method. Most of those were relaxed by a learned potential and then loosely by DFT, which in a few left the potential's cell as it was.", "The energies of the metals with a U, and of O₂, F₂ and Cl₂, each have a shift that is fitted to measured formation enthalpies.", "The states at the Fermi level are averaged over about 0.1 eV.", "The formation energy is relative to bcc Ra, Ni's fitted energy, tetragonal Pa and O₂'s fitted energy.", "Our list of phases has no other structure of this formula, so none was compared.", "Nearly all the compounds of Ra from which the hull is built are copies of like elements' compounds, so a missing competing phase is likelier than usual.", "Few compounds of Pa have been made, so a missing competing phase is likelier than usual.", "Radium and protactinium have no stable isotopes, so this crystal is radioactive.", "r²SCAN+U can choose the wrong magnetic order, or give one to a crystal that really has none."], "caution": "Some of these results are doubtful; see the notes after them.", "structure": {"cell": {"a": 8.451}, "sites": [["Ra", "8c", 0.25, 0.25, 0.25], ["Ni", "4a", 0, 0, 0], ["Pa", "4b", 0.5, 0.5, 0.5], ["O", "24e", 0.2448, 0, 0]], "relaxed_in": "r²SCAN+U (U = 2.4 eV on Ni)", "before_relaxation": {"source": "a guess, made by putting other elements into another crystal's structure, with its cell estimated from like compounds, by learned potentials and a fit to DFT's volumes", "space_group": "Fm-3m", "cell": {"a": 8.475}, "sites": [["Ra", "8c", 0.25, 0.25, 0.25], ["Ni", "4a", 0, 0, 0], ["Pa", "4b", 0.5, 0.5, 0.5], ["O", "24e", 0.2416, 0, 0]]}}, "values": {"formation_energy_eV_per_atom": -2.879, "energy_above_hull_meV_per_atom": 7, "band_gap_eV": 0.0, "states_at_fermi_level_per_eV_per_atom": 0.19, "unenhanced_sommerfeld_coefficient_mJ_per_K2_per_mol_of_atoms": 0.45, "density_g_per_cm3": 9.22, "volume_Å3_per_atom": 15.09, "magnetic_order": "ferromagnetic", "kind_of_order_is_decided_in_this_method": true, "net_moment_μB_per_formula_unit": 1.0, "formation_energy_with_spin_orbit_eV_per_atom": -2.897, "band_gap_with_spin_orbit_eV": 0.0, "states_at_fermi_level_with_spin_orbit_per_eV_per_atom": 0.19, "dimensions_of_bonding": 3, "is_polar": false, "nearest_neighbours_Å": {"Ni–O": 2.07, "Pa–O": 2.16, "Ra–O": 2.99}, "neighbours": {"Ra": "12 O at 2.99 Å [RaO₁₂ cuboctahedron]", "Ni": "6 O at 2.07 Å [NiO₆ octahedron]", "Pa": "6 O at 2.16 Å [PaO₆ octahedron]", "O": "1 Ni at 2.07 Å, 1 Pa at 2.16 Å and 4 Ra at 2.99 Å"}, "shortest_distances_of_other_pairs_Å": {"Ra–Ni": 3.66, "Ra–Pa": 3.66}, "lowest_mixture_of_other_formulas": [{"formula": "Ra2Pa2O7", "space_group": "Imma", "share_of_atoms": 0.55, "formation_energy_eV_per_atom": -3.725, "structure_is_by_analogy": true}, {"formula": "RaNiO3", "space_group": "P6_3/mmc", "share_of_atoms": 0.25, "formation_energy_eV_per_atom": -1.816, "structure_is_by_analogy": true}, {"formula": "RaNiO2", "space_group": "Cmcm", "share_of_atoms": 0.2, "formation_energy_eV_per_atom": -1.918, "structure_is_by_analogy": true}], "energy_above_that_mixture_meV_per_atom": 7}, "notes_on_the_results": {"notes": ["Through its 12 O, Ra shares faces with 6 Ra, 4 Ni and 4 Pa, and corners with 12 Ra. Through its 6 O, Ni shares faces with 8 Ra, and corners with 6 Pa. Through its 6 O, Pa shares faces with 8 Ra, and corners with 6 Ni.", "The relaxed crystal is itself among the listed phases, one built by analogy with a form of Ba₂NiUO₆.", "Occupations of the d shells' natural orbitals, out of 1 for each spin, with U = 2.4 eV on Ni: Ni, majority 1.00 × 3, 0.92 × 2 and minority 1.00 × 3, 0.19 × 2.", "The electrons with a U may settle in several states, and this is the lowest that a search found in this cell.", "Its electrons could fill whole bands, but these overlap the next by at least 1.18 eV.", "The crystal comes out as a metal with its U, which suits insulators: a U favours moments, and an order of charges or orbitals that would open a gap can be missed."]}, "run_times": {"relaxation_and_ground_state": ["r²SCAN+U single point, 16 runs: from 10 s (10 atoms, 5×5×5 k-mesh, light settings) to 78 s (20 atoms, 64 k-points, spin-polarised, light settings) on 4 vCPUs (Intel Xeon), summing to 9.3 min.", "r²SCAN+U single point, 2 runs (spin-polarised): 19 s (20 atoms, 432 k-points) and 42 s (40 atoms, 64 k-points, light settings) on 16 vCPUs.", "r²SCAN+U search for the lowest filling of the orbitals, 2 runs (10 atoms, 16 k-points, spin-polarised, light settings): 14 to 16 s each on 4 vCPUs (Intel Xeon).", "r²SCAN+U relaxation (10 atoms, 7×7×7 k-mesh, spin-polarised, 6 steps): 19 s on 16 vCPUs (AMD EPYC).", "r²SCAN+U single point with band energies, 2 runs (10 atoms, 864 k-points, spin-polarised): 21 s (bands at 68 k-points) and 28 s (bands at 20 k-points) on 16 vCPUs (Intel Xeon).", "r²SCAN+U single point with band energies (10 atoms, 864 k-points, bands at 16 k-points, spin-polarised): 1.9 min on 4 vCPUs (Intel Xeon).", "r²SCAN+U single point with density of states (10 atoms, 5×5×5 k-mesh, 10×10×10 k-mesh for the density of states, spin-polarised): 36 s on 4 vCPUs (Intel Xeon).", "r²SCAN+U+SOC single point with density of states (10 atoms, 5×5×5 k-mesh, 10×10×10 k-mesh for the density of states): 81 s on 16 vCPUs (Intel Xeon).", "Together these used 1.8 vCPU-hours."]}}